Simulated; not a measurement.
{"formula": "Ni3Mn(PO4)4", "space_group": "Pm", "property": "Bader charges", "method": {"name": "r²SCAN+U (U = 2.4 eV on Ni and 1.7 eV on Mn), with Bader's analysis of the density", "program": "our DFT code", "known_error": "In our tests on over 100 crystals, our DFT code's and VASP's mean charges of an element differed by 0.01 e in the median, and by about 0.3 e at most, in perchlorates, where our DFT code's match a calculation with all the electrons."}, "notes": ["Sites are numbered by element in the order of the structure's list, and are given only where an element's atoms differ by 0.05 e or more.", "A Bader charge is not an oxidation state: in a salt it's usually smaller, and in an alloy it also counts how the atoms share the space.", "Our own script averages the atoms' charges, and gives any maximum of the density on a bond between two like atoms of a non-metal or metalloid to those atoms.", "Electrons between the atoms, as in an electride, count as an atom's unless the density has a maximum there.", "The remaining notes are on the crystal's structure and ground state.", "r²SCAN+U can choose the wrong magnetic order, or give one to a crystal that really has none."], "caution": "The crystal's structure or ground state is in some doubt; see the notes after the results.", "structure": {"cell": {"a": 4.68, "b": 5.637, "c": 9.623, "beta": 89.89}, "sites": [["Ni", "1a", 0, 0, 0], ["Ni", "1a", 0.3789, 0, 0.5065], ["Ni", "1b", 0.5024, 0.5, 0.0453], ["Mn", "1b", 0.8867, 0.5, 0.5491], ["P", "1a", 0.5508, 0, 0.1817], ["P", "1a", 0.8391, 0, 0.6909], ["P", "1b", 0.0516, 0.5, 0.8646], ["P", "1b", 0.3191, 0.5, 0.3659], ["O", "1a", 0.1572, 0, 0.6743], ["O", "1a", 0.2279, 0, 0.1612], ["O", "1a", 0.6026, 0, 0.3364], ["O", "1a", 0.7539, 0, 0.8431], ["O", "1b", 0.1155, 0.5, 0.7069], ["O", "1b", 0.2688, 0.5, 0.2119], ["O", "1b", 0.6375, 0.5, 0.3968], ["O", "1b", 0.7302, 0.5, 0.881], ["O", "2c", 0.1546, 0.294, 0.4431], ["O", "2c", 0.2055, 0.2886, 0.9367], ["O", "2c", 0.6902, 0.215, 0.6127], ["O", "2c", 0.7069, 0.2107, 0.1079]], "relaxed_in": "r²SCAN+U (U = 2.4 eV on Ni and 1.7 eV on Mn)", "starting_structure": "a calculated one from the Alexandria database"}, "values": {"mean_charges_e": {"Ni": 1.52, "Mn": 2.07, "P": 3.86, "O": -1.38}, "charges_of_unlike_sites_e": {"Ni1": 1.55, "Ni2": 1.47, "Ni3": 1.53, "O1": -1.46, "O2": -1.34, "O3": -1.41, "O4": -1.38, "O5": -1.36, "O6": -1.41, "O7": -1.41, "O8": -1.39, "O9": -1.35, "O10": -1.37, "O11": -1.37, "O12": -1.35}, "mean_basin_volumes_Å3": {"Ni": 8.2, "Mn": 7.1, "P": 2.8, "O": 13.2}}, "ground_state": {"method": "r²SCAN+U", "program": "our DFT code", "energy_above_hull_meV_per_atom": 101, "magnetic_order": "ferromagnetic"}, "notes_on_the_results": {"notes": ["The remaining notes are on the crystal's structure and ground state.", "The crystal comes out as a metal with its U, which suits insulators: a U favours moments, and an order of charges or orbitals that would open a gap can be missed."]}, "run_times": {"this_property": ["Our DFT code, r²SCAN+U single point with Bader charges (24 atoms, 392 k-points, spin-polarised): 3.1 min on 16 vCPUs (AMD EPYC)."]}}